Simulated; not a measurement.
{"formula": "Na2PdS2", "space_group": "Immm", "property": "band gap", "method": {"name": "HSE06, without phonons or spin–orbit coupling, but for the values that name the coupling", "program": "dft", "known_error": "In our tests on nine compounds of Pd, Pt or Ir without moments, none an oxide, fluoride or chloride, HSE06 missed the measured gap by 0.3 eV on average, either way."}, "notes": ["HSE06's band edges were sought on its k-mesh, at points where the ground state's bands lie at or near their edges, and where its own levels pointed to a narrower gap. So a place that symmetry doesn't fix is usually taken from those bands, and is only rough.", "Coordinates of k are in the reciprocal axes of the conventional cell."], "caution": "The crystal's structure or ground state is in some doubt; see the notes after the results.", "structure": {"cell": {"a": 3.515, "b": 6.712, "c": 8.352}, "sites": [["Na", "4i", 0, 0, 0.3032], ["Pd", "2b", 0, 0.5, 0.5], ["S", "4g", 0, 0.2355, 0]], "relaxed_in": "r²SCAN", "starting_structure": "a guess, made by putting other elements into another crystal's structure, and relaxing or resizing it with learned potentials"}, "values": {"band_gap_eV": 1.63, "gap_type": "indirect", "valence_top_at": "zone-boundary point k = (0, 0, 1)", "conduction_bottom_at": "near k = (0.26, 0.49, 0)", "least_direct_gap_eV": 2.35, "least_direct_gap_at": "near k = (0.25, 0.5, 0)", "band_gap_with_spin_orbit_eV": 1.63}, "ground_state": {"method": "r²SCAN", "program": "dft", "energy_above_hull_meV_per_atom": 14, "band_gap_eV": 0.76, "magnetic_order": "none"}, "notes_on_the_results": {"notes": ["Spin–orbit coupling doesn't change the gap in r²SCAN on this structure, and so is taken not to change HSE06's.", "The remaining notes are on the crystal's structure and ground state.", "The crystal lies 14 meV per atom above another structure of this formula, one from the Materials Project in space group Cmc2_1."]}, "run_times": {"this_property": ["HSE06 single point with band energies (5 atoms, 144 k-points, bands at 5 k-points): 10 s on 16 vCPUs (Intel Xeon).", "r²SCAN+SOC single point with band energies (5 atoms, 144 k-points, with a search for the band edges over many further k-points): 9 s on 16 vCPUs (Intel Xeon).", "Together these used 5.1 vCPU-minutes.", "Of these, the runs added for a study of the band edges with spin–orbit coupling (methods run: r²SCAN+SOC) used 2.4 vCPU-minutes.", "A calculation may also rest on runs that weren't added for it."]}}